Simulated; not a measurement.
{"material": "amorphous SiO₂/largely crystalline HfO₂ with an oxide layer of 75% Sr and 25% Ta", "family": "dipole layers between amorphous silica and largely crystalline hafnia", "design": {"dopant": "Sr", "codopant": "Ta", "share": 25}, "added_cations_1e14_per_cm2": {"Sr": 5.44, "Ta": 1.81}, "method": "Learned potentials made this structure. NEP89 quenched the two films, and PET-MAD relaxed them, and then, with every mass set to 25 u, melted the middle of the stack at 5000 K, held it at 3200 K for 4.5 ps, cooled it to 1400 K in 9 ps and then to 100 K, and relaxed it. r²SCAN at 500 eV (PAW, Γ point, dipole correction) then relaxed it for up to 12 steps, towards 0.12 eV/Å. Atoms tagged 0 stayed where the potentials put them, and those tagged 2 moved as one body. The undoped stacks' and crystalline oxides' values were calculated beforehand in the DFT code, with the same PAW files. A threshold shift is the vacuum step of a blank, which is the same stack with a layer of HfO₂, less this stack's.", "check_against_measurements": "This method missed its check: for six elements, differences between mean shifts were 0.32 V off, where 0.25 was allowed and predicting no change gives 0.44. That supports a large change's direction, and not its size. The other quantities are unchecked. Measured with Sr alone, in other stacks: the most negative of five caps of unknown dose (Kirsch et al., Applied Physics Letters, 2008), whose shifts were 0.25 to 0.6 V in size (Sivasubramani et al., VLSI Symposium 2007).", "limits": "There is no silicon channel, gate metal or fixed charge, and the layer was put at the interface by hand. The potentials have no explicit long-range electrostatics. PET-MAD's energies favour large dipoles more than r²SCAN's do, so it probably exaggerates differences between layers. The slab's free faces can set its gap. The melt's height is fixed by an assumed volume for each oxide, which the added thickness mostly repeats.", "note": "This is one small glass. Its step scatters from glass to glass by 0.6 to 1.2 V, depending on the layer, so only the mean of many is a prediction. A state's shares are as the DFT code divides it among the atoms, and another division would give other shares.", "zero_of_the_shifts": "The blank only adds HfO₂ to HfO₂, which should shift nothing, yet its vacuum step lies 0.26 ± 0.05 V from that of the stack with no layer, for an unknown cause. So the zero of these shifts is unsure by about that much, and those from the blank were mostly more negative than the measured ones.", "threshold_shift_of_all_cells_V": {"mean": -0.908, "standard_error": 0.078, "cells": 128, "mean_from_the_stack_with_no_layer": -0.643}, "r2SCAN": {"vacuum_step_hafnia_less_silica_eV": -0.591, "slab_gap_eV": 4.16, "highest_filled_state_shares": {"Si": 0.0, "O": 0.93, "Hf": 0.04, "Sr": 0.02, "Ta": 0.0}, "lowest_empty_state_shares": {"Si": 0.02, "O": 0.52, "Hf": 0.33, "Sr": 0.11, "Ta": 0.01}, "threshold_shift_V": -0.935, "largest_force_left_eV_per_angstrom": 0.073, "dopants": {"Sr": {"effective_coordination_number": 4.45, "oxygen_bond_angstrom": 2.481, "share_of_its_oxygens_on_Si": 0.29, "share_of_its_oxygens_on_Hf": 0.47}, "Ta": {"effective_coordination_number": 4.6, "oxygen_bond_angstrom": 1.907, "share_of_its_oxygens_on_Si": 0.22, "share_of_its_oxygens_on_Hf": 0.33}}, "Si_O_Si_bridges": 45, "oxygens_on_one_Si": 6, "O_O_bonds": 0}, "structure_from_the_learned_potentials": {"cell_angstrom": [10.5, 10.5, 30.0], "elements": "Si Si O O Si O Si O Si Si O O O O O O Si O O Si O O Si O O O O O Si O O O O Si O O Si Si O O Si O Si Si O O Si Si O O O O O O Si O O O O O O O Si O O Si O Si Si O O Si O O O Hf Hf O Hf Hf O Hf Hf O O O O O O Hf O O O O O O O O O Hf Hf O O O Hf Hf O O O Hf O O O O Hf O Hf O O Hf Hf O Hf Hf Hf Hf O O O O O Hf O Hf O O O O O Hf O O O Hf Sr O O O O Sr Ta O O Sr Sr Sr Ta O O O O Sr O", "tags": "1010111100011110001000011011000000011001111000111010100111000110000100011122122211121221221112212221211211121222212111221211212111222211212111221111111111111111111", "positions_angstrom": [[0.403, 3.686, 12.083], [3.743, 7.962, 6.486], [10.468, 7.538, 13.325], [6.683, 7.696, 8.381], [9.65, 6.512, 12.43], [1.299, 7.886, 9.83], [6.94, 10.212, 11.967], [2.711, 5.639, 9.545], [7.82, 4.75, 7.539], [2.595, 2.684, 7.815], [5.491, 1.182, 6.652], [3.22, 0.237, 13.098], [5.478, 7.077, 13.264], [5.931, 0.555, 12.954], [6.186, 9.908, 10.568], [7.615, 5.301, 9.057], [2.109, 6.927, 8.795], [10.08, 1.79, 8.652], [6.31, 6.801, 10.818], [6.416, 6.373, 9.265], [4.412, 10.348, 8.614], [3.906, 3.559, 8.135], [4.159, 0.345, 7.078], [8.298, 0.589, 11.806], [7.284, 8.749, 12.533], [9.396, 4.462, 7.376], [3.65, 5.2, 13.177], [4.348, 2.706, 13.012], [6.806, 7.455, 6.769], [1.114, 6.364, 7.663], [6.284, 1.548, 9.149], [2.072, 2.208, 9.252], [2.573, 7.153, 5.634], [4.028, 4.717, 9.256], [5.128, 5.672, 8.603], [0.082, 3.545, 10.489], [10.137, 8.036, 9.896], [6.64, 1.864, 7.583], [7.368, 5.939, 6.514], [2.028, 3.547, 12.131], [4.384, 1.116, 12.558], [10.355, 5.066, 12.652], [9.862, 0.152, 11.705], [9.496, 8.738, 6.841], [3.752, 9.564, 6.186], [1.523, 3.654, 7.142], [3.594, 3.913, 12.21], [0.572, 2.161, 9.826], [4.315, 4.149, 10.759], [0.493, 5.216, 5.446], [8.055, 6.33, 12.801], [6.892, 3.44, 7.306], [10.203, 2.476, 12.867], [9.544, 8.254, 8.402], [1.056, 6.641, 6.071], [9.634, 6.789, 10.781], [9.844, 9.305, 10.805], [0.501, 0.975, 10.893], [3.296, 7.754, 8.05], [2.926, 1.389, 6.925], [8.011, 1.134, 7.186], [9.235, 1.357, 15.383], [4.184, 6.477, 14.066], [10.473, 7.84, 5.889], [5.292, 7.533, 6.153], [9.605, 1.288, 7.158], [10.063, 10.273, 6.776], [5.269, 0.497, 9.808], [0.107, 3.94, 6.438], [7.954, 8.522, 6.299], [10.096, 2.412, 6.049], [6.777, 7.204, 12.334], [0.687, 0.502, 18.983], [6.856, 9.176, 16.976], [1.92, 4.006, 22.737], [8.639, 0.505, 24.119], [7.105, 2.23, 18.911], [4.638, 7.511, 22.543], [3.392, 0.507, 24.128], [6.053, 2.256, 23.018], [5.729, 7.439, 18.86], [1.852, 9.156, 19.301], [1.848, 2.279, 19.241], [9.89, 4.009, 22.533], [0.548, 2.304, 20.9], [9.889, 0.508, 22.536], [4.688, 2.26, 24.495], [5.845, 9.26, 20.802], [4.638, 0.511, 22.541], [0.806, 5.757, 23.018], [0.468, 3.82, 18.795], [8.254, 7.384, 18.833], [7.315, 2.51, 17.034], [9.887, 7.508, 22.534], [1.919, 7.509, 22.738], [5.848, 0.56, 18.872], [9.937, 2.26, 24.493], [7.497, 9.258, 24.542], [7.496, 5.753, 24.548], [7.174, 9.292, 18.878], [6.053, 9.257, 23.021], [1.432, 5.719, 16.884], [3.321, 2.175, 20.599], [2.246, 2.257, 24.554], [9.616, 7.53, 20.39], [9.655, 0.513, 20.343], [2.975, 4.328, 19.271], [2.247, 9.258, 24.553], [0.556, 9.21, 20.904], [3.391, 7.507, 24.13], [7.168, 0.507, 22.727], [4.638, 4.014, 22.543], [1.918, 0.507, 22.74], [3.316, 9.291, 20.706], [0.806, 2.257, 23.022], [5.807, 2.229, 20.878], [7.087, 5.78, 19.341], [5.531, 5.766, 20.876], [9.938, 9.253, 24.493], [8.642, 7.504, 24.12], [9.649, 4.028, 20.398], [7.495, 2.255, 24.542], [4.527, 0.488, 20.386], [4.547, 7.645, 20.462], [0.805, 9.256, 23.022], [1.554, 5.761, 18.832], [7.169, 4.007, 22.728], [2.966, 7.185, 19.316], [8.4, 4.343, 18.748], [0.03, 10.367, 13.133], [7.165, 7.505, 22.735], [3.391, 4.007, 24.129], [9.937, 5.754, 24.49], [8.641, 4.004, 24.118], [0.517, 5.734, 20.75], [0.952, 3.008, 15.145], [4.688, 5.758, 24.505], [8.385, 0.474, 18.72], [2.245, 5.758, 24.549], [4.554, 3.86, 20.439], [8.404, 5.772, 20.848], [8.576, 9.264, 20.55], [4.69, 9.26, 24.499], [6.051, 5.755, 23.026], [9.519, 3.534, 16.696], [1.436, 0.184, 15.417], [4.6, 5.949, 15.518], [2.394, 9.019, 17.255], [2.477, 2.216, 17.258], [2.985, 4.124, 15.857], [2.792, 0.375, 16.758], [3.024, 7.587, 14.222], [5.862, 4.033, 18.966], [4.75, 8.066, 16.668], [1.947, 8.896, 12.467], [6.879, 0.644, 15.676], [0.263, 1.441, 14.453], [0.461, 7.621, 18.827], [8.552, 2.305, 20.438], [4.402, 0.2, 15.995], [4.343, 1.188, 10.913], [0.922, 7.754, 15.655], [3.15, 0.366, 18.792]]}, "structure_after_r2SCAN": {"cell_angstrom": [10.5, 10.5, 30.0], "elements": "Si Si O O Si O Si O Si Si O O O O O O Si O O Si O O Si O O O O O Si O O O O Si O O Si Si O O Si O Si Si O O Si Si O O O O O O Si O O O O O O O Si O O Si O Si Si O O Si O O O Hf Hf O Hf Hf O Hf Hf O O O O O O Hf O O O O O O O O O Hf Hf O O O Hf Hf O O O Hf O O O O Hf O Hf O O Hf Hf O Hf Hf Hf Hf O O O O O Hf O Hf O O O O O Hf O O O Hf Sr O O O O Sr Ta O O Sr Sr Sr Ta O O O O Sr O", "tags": "1010111100011110001000011011000000011001111000111010100111000110000100011122122211121221221112212221211211121222212111221211212111222211212111221111111111111111111", "positions_angstrom": [[0.461, 3.506, 12.152], [3.743, 7.962, 6.486], [10.699, 7.334, 13.256], [6.683, 7.696, 8.381], [9.794, 6.364, 12.378], [1.318, 7.928, 9.8], [6.972, 10.174, 11.986], [2.713, 5.639, 9.548], [7.82, 4.75, 7.539], [2.595, 2.684, 7.815], [5.491, 1.182, 6.652], [3.212, 0.314, 13.198], [5.647, 6.873, 13.363], [5.939, 0.502, 12.958], [6.248, 9.905, 10.558], [7.615, 5.301, 9.057], [2.109, 6.927, 8.795], [10.08, 1.79, 8.652], [6.334, 6.792, 10.831], [6.416, 6.373, 9.265], [4.412, 10.348, 8.614], [3.906, 3.559, 8.135], [4.159, 0.345, 7.078], [8.357, 0.52, 11.89], [7.252, 8.707, 12.579], [9.396, 4.462, 7.376], [3.657, 5.22, 13.042], [4.433, 2.708, 12.994], [6.806, 7.455, 6.769], [1.114, 6.364, 7.663], [6.284, 1.548, 9.149], [2.072, 2.208, 9.252], [2.573, 7.153, 5.634], [4.028, 4.717, 9.256], [5.128, 5.672, 8.603], [0.057, 3.364, 10.584], [10.153, 7.965, 9.89], [6.64, 1.864, 7.583], [7.368, 5.939, 6.514], [2.089, 3.465, 12.106], [4.414, 1.107, 12.591], [10.331, 4.863, 12.697], [9.9, 0.003, 11.716], [9.496, 8.738, 6.841], [3.752, 9.564, 6.186], [1.523, 3.654, 7.142], [3.638, 3.875, 12.175], [0.586, 2.043, 9.845], [4.349, 4.103, 10.72], [0.493, 5.216, 5.446], [8.188, 6.317, 12.741], [6.892, 3.44, 7.306], [10.401, 2.239, 12.949], [9.544, 8.254, 8.402], [1.056, 6.641, 6.071], [9.798, 6.622, 10.721], [9.693, 9.153, 10.84], [0.518, 0.764, 10.808], [3.296, 7.754, 8.05], [2.926, 1.389, 6.925], [8.011, 1.134, 7.186], [9.384, 1.043, 15.398], [4.302, 6.29, 14.094], [10.473, 7.84, 5.889], [5.292, 7.533, 6.153], [9.605, 1.288, 7.158], [10.063, 10.273, 6.776], [5.291, 0.476, 9.814], [0.107, 3.94, 6.438], [7.954, 8.522, 6.299], [10.096, 2.412, 6.049], [6.858, 7.138, 12.35], [0.819, 0.078, 19.077], [7.039, 8.742, 17.071], [2.03, 3.577, 22.84], [8.75, 0.076, 24.222], [7.228, 1.801, 19.031], [4.748, 7.082, 22.647], [3.503, 0.078, 24.232], [6.164, 1.828, 23.121], [5.838, 7.029, 18.952], [1.98, 8.726, 19.407], [1.972, 1.868, 19.331], [10.001, 3.58, 22.636], [0.676, 1.888, 20.987], [10.0, 0.079, 22.64], [4.799, 1.832, 24.598], [5.969, 8.831, 20.906], [4.749, 0.082, 22.644], [0.917, 5.328, 23.122], [0.587, 3.408, 18.87], [8.366, 6.954, 18.96], [7.425, 2.074, 17.143], [9.998, 7.079, 22.637], [2.029, 7.08, 22.842], [5.976, 0.122, 18.974], [10.047, 1.831, 24.596], [7.607, 8.829, 24.646], [7.607, 5.324, 24.651], [7.31, 8.869, 18.992], [6.164, 8.828, 23.124], [1.63, 5.36, 16.973], [3.445, 1.746, 20.68], [2.357, 1.828, 24.657], [9.743, 7.102, 20.5], [9.79, 0.09, 20.441], [3.089, 3.907, 19.38], [2.358, 8.829, 24.656], [0.678, 8.785, 21.0], [3.502, 7.078, 24.234], [7.279, 0.078, 22.83], [4.749, 3.586, 22.646], [2.029, 0.078, 22.844], [3.441, 8.872, 20.808], [0.916, 1.828, 23.125], [5.927, 1.806, 20.969], [7.209, 5.352, 19.464], [5.652, 5.342, 20.976], [10.048, 8.824, 24.596], [8.753, 7.075, 24.223], [9.777, 3.602, 20.501], [7.606, 1.826, 24.645], [4.651, 0.061, 20.485], [4.672, 7.224, 20.568], [0.916, 8.828, 23.125], [1.675, 5.348, 18.929], [7.279, 3.578, 22.831], [3.075, 6.757, 19.45], [8.511, 3.907, 18.863], [0.138, 10.163, 13.097], [7.276, 7.076, 22.838], [3.502, 3.578, 24.233], [10.048, 5.326, 24.593], [8.752, 3.576, 24.221], [0.636, 5.307, 20.848], [1.104, 2.684, 15.253], [4.799, 5.329, 24.608], [8.522, 0.059, 18.826], [2.356, 5.329, 24.653], [4.669, 3.436, 20.541], [8.52, 5.337, 20.962], [8.702, 8.843, 20.646], [4.801, 8.831, 24.602], [6.162, 5.326, 23.129], [9.596, 3.14, 16.784], [1.543, -0.201, 15.487], [4.68, 5.594, 15.484], [2.509, 8.602, 17.341], [2.612, 1.795, 17.345], [3.144, 3.745, 15.986], [2.918, -0.045, 16.849], [3.234, 7.476, 14.356], [5.972, 3.606, 19.065], [4.901, 7.679, 16.756], [2.13, 8.789, 12.608], [7.039, 0.224, 15.779], [0.443, 1.128, 14.515], [0.576, 7.192, 18.931], [8.679, 1.88, 20.55], [4.531, -0.243, 16.09], [4.345, 1.103, 10.943], [1.104, 7.387, 15.711], [3.282, -0.074, 18.876]]}, "run_times": ["melt and quench of 2 cells with the learned potential PET-MAD, 64 runs (163 atoms): 2,571 to 5,003 s each on 4 vCPUs (AMD EPYC, Intel Xeon).", "r²SCAN relaxation, 128 runs (163 atoms): 130 to 856 s each on 16 vCPUs (AMD EPYC, Intel Xeon).", "HSE06 single point, 4 runs (163 atoms): 419 to 709 s each on 16 vCPUs (AMD EPYC, Intel Xeon)."]}